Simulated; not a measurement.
{"material": "P2₁/m MoTe₂(001) on P6/mmm NbAu₂(10-10)", "family": "joints between two conductors", "design": {"substrate": "NbAu2", "film": "MoTe2 P2_1/m", "fit": 1}, "method": "One abrupt interface between two stoichiometric slabs in vacuum, at 0 K, with the film strained to the substrate. Indices are on the axes of each space group's standard setting. Each crystal was relaxed beforehand in r²SCAN+rVV10 in VASP. The learned potential PET-MAD ranked its faces and endings, and with D3 chose the arrangement, and but for magnetic metals and some other magnets set the film's thinning and inner displacements and each slab's far face, which DFT holds as they are. r²SCAN+rVV10 in our DFT code (PAW, 480 eV, dipole correction) relaxed up to 6 Å on each side of the interface, and the same atoms of each slab alone, for up to three pairs of endings. The values are those of the pair with the highest work of separation less the cost of its two cuts, which is the potential's less what the bare slabs gain in DFT.", "check_against_measurements": {"summary": "The works were compared with published values for 30 pairs. The 6 pairs of solid elements, whose values rest on estimated surface energies, were 0.27 J/m² off (root mean square), but the 24 of a metal on a carbide, nitride or boride, mostly measured as liquid drops and then raised by 28% (the median by which the solid metals' calculated surface energies exceed their liquids' measured surface tensions), were 1.3 J/m² too high on average, and their differences hardly beat predicting none (1.15 against 1.26 J/m²). The work functions of 41 faces, nearly all of elements, were 0.31 eV off, and 0.11 eV too low on average. Works between other compounds, and the distance, are unchecked. About a fifth of the library was added after this comparison: most of its magnets, ordered alloys and semimetals, every crystal of over 24 atoms, and those with Pr, Nd or a noble gas.", "properties": {"work of separation": {"bar": "missed, with an error in a change of 1.18 J/m², against a bar of 0.45 and 1.44 for predicting no change", "least_change_taken_as_resolved": "1.45 J/m²"}, "contact potential": {"bar": "missed, with an error in a change of 0.41 eV, against a bar of 0.30 and 0.82 for predicting no change", "least_change_taken_as_resolved": "0.45 eV"}}}, "warnings": ["Nothing tests how far the two crystals would react in time, or whether this interface could be grown. Other faces, endings or oxygen contents can give very different values."], "caution": "Some of these results are doubtful; see the notes after them.", "substrate": {"formula": "NbAu2", "space_group": "P6/mmm", "lattice_lengths_A": [4.65, 4.65, 2.733], "face": "(10-10)", "cells_in_the_ending": 1, "outer_planes_before_relaxing": "Nb, Au at 1.3 Å, Au at 2.7 Å", "on_the_relaxed_bare_face": "each element's outermost atom lies at a depth of 0.0 Å for Nb and 0.9 Å for Au", "bare_work_function_eV": 4.09}, "film": {"formula": "MoTe2", "space_group": "P2_1/m", "lattice_lengths_A": [6.331, 3.497, 14.167], "face": "(001)", "cells_in_the_ending": 1, "outer_planes_before_relaxing": "Te, Te at 0.6 Å, Mo₂ at 2.1 Å", "on_the_relaxed_bare_face": "each element's outermost atom lies at a depth of 0.0 Å for Te and 1.9 Å for Mo", "note": "The lattice lengths are the unstrained crystal's, and the bare levels the strained film's.", "bare_work_function_eV": 4.79}, "fit": "4 cells of MoTe₂(001) on 7 of NbAu₂(10-10), with [110] along [1-21-6], in 89.0 Å² and 111 atoms; the film is strained by +1.7% and −1.2% in the plane and −0.4% along its normal", "values": {"work_of_separation_J_per_m2": 1.79, "shortest_distance_across_A": 2.64, "contact_potential_eV": 0.7}, "standard_errors": {"contact_potential_eV": 0.01}, "definitions": {"work_of_separation_J_per_m2": "The energy to part the interface into two relaxed slabs, with the film still strained.", "shortest_distance_across_A": "The shortest distance between an atom of the substrate and one of the film.", "contact_potential_eV": "The film's work function less the substrate's, on the bare faces that join.", "standard_errors": "Rough allowances for tied endings, a field in a slab, charge in r²SCAN's bands or a semimetal's gap on the k-mesh. They aren't statistical, and leave out the method's own error."}, "search": ["the learned potential PET-MAD, with D3's dispersion, relaxed 48 placings of 6 pairs of endings, and has a work of separation of 1.96 J/m² for this one", "NbAu₂ ends, before relaxing and in one cell of its face, in Nb, Au at 1.3 Å, Au at 2.7 Å", "MoTe₂ ends, before relaxing and in one cell of its face, in Te, Te at 0.6 Å, Mo₂ at 2.1 Å"], "other_endings": ["in the same DFT with MoTe₂ ending in another arrangement of the same planes, which ranks 0.00 J/m² behind: contact potential +0.71 eV and work of separation 1.78 J/m², with a bare work function of 4.80 eV for MoTe₂ and Te–Nb nearest across (its joined cell's furthest atom, of Te, moved 0.46 Å)", "in the same DFT with NbAu₂ ending in Au, Nb at 1.3 Å, Au at 2.7 Å and MoTe₂ ending in another arrangement of the same planes, which ranks 0.60 J/m² behind: contact potential −0.62 eV and work of separation 1.02 J/m², with a bare work function of 5.42 eV for NbAu₂, a bare work function of 4.80 eV for MoTe₂ and Te–Au nearest across (its joined cell's furthest atom, of Au, moved 2.28 Å; less sure, for a rearranged joined cell)", "another pair of endings ties with the first, in this ranking or in the potential's alone, so its values could have come first"], "bonding": "shortest distance across 2.64 Å (Te–Nb, the film's atom first); contacts within 1.17 times their covalent radii and 0.7 Å of both atoms' shortest: Te–Nb 15.7 per nm² at 2.64–3.50 Å, Te–Au 1.1 per nm² at 3.18 Å", "structure": {"cell_A": [[-5.467, 4.65, 0.0], [-8.2, -9.301, 0.0], [0.0, 0.0, 38.4]], "symbols": "Au Au Nb Au Au Nb Au Au Nb Au Au Nb Au Au Nb Au Au Nb Au Au Nb Au Au Nb Au Au Nb Au Au Nb Au Au Nb Au Au Nb Au Au Nb Au Au Nb Au Au Nb Au Au Nb Au Au Nb Au Au Nb Au Au Nb Au Au Nb Au Au Nb Te Te Mo Mo Te Te Te Te Mo Mo Te Te Te Te Mo Mo Te Te Te Te Mo Mo Te Te Te Te Mo Mo Te Te Te Te Mo Mo Te Te Te Te Mo Mo Te Te Te Te Mo Mo Te Te", "substrate_atoms": 63, "positions_from_the_learned_potential_A": [[-9.56, -4.65, 7.37], [-9.56, -2.33, 8.73], [-10.93, -4.65, 10.01], [-9.57, -2.32, 11.41], [-9.57, -0.0, 12.69], [-10.94, -2.32, 14.07], [-9.53, -4.67, 15.33], [-9.56, -2.34, 16.91], [-10.99, -4.65, 17.57], [-6.82, -4.65, 7.37], [-6.83, -2.33, 8.73], [-8.2, -4.65, 10.01], [-6.83, -2.32, 11.41], [-6.83, -0.0, 12.69], [-8.25, -2.32, 14.04], [-6.82, -4.59, 15.4], [-6.86, -2.29, 17.05], [-8.2, -4.65, 17.96], [-6.82, 0.0, 7.37], [-6.83, 2.33, 8.73], [-8.2, 0.0, 10.01], [-6.83, 2.33, 11.41], [-1.37, -0.0, 12.69], [-2.73, -2.33, 14.04], [-6.85, -0.01, 15.4], [-6.8, 2.31, 16.96], [-8.16, 0.14, 18.11], [-9.56, 0.0, 7.37], [-4.1, -2.33, 8.73], [-5.46, -4.65, 10.01], [-4.1, -2.32, 11.41], [-4.1, -0.0, 12.69], [-5.47, -2.32, 14.04], [-9.56, -0.07, 15.39], [-4.13, -2.36, 16.68], [-5.56, -4.62, 17.92], [-4.09, 0.0, 7.37], [-4.1, 2.33, 8.73], [-5.46, 0.0, 10.01], [-4.1, 2.33, 11.41], [-12.3, -4.65, 12.69], [-5.43, 2.31, 14.03], [-4.1, 0.05, 15.34], [-4.1, 2.33, 16.93], [-5.47, -0.04, 17.83], [-1.36, 0.0, 7.37], [-9.56, -6.98, 8.73], [-2.73, 0.0, 10.01], [-9.57, -6.97, 11.41], [-9.57, -4.65, 12.69], [-10.93, -6.97, 14.07], [-1.37, -0.03, 15.37], [-9.54, -6.99, 16.92], [-2.67, -0.04, 17.8], [-12.29, -4.65, 7.37], [-6.83, -6.98, 8.73], [-13.66, -4.65, 10.01], [-6.83, -6.97, 11.41], [-6.83, -4.65, 12.69], [-8.2, -6.97, 14.03], [-12.35, -4.63, 15.31], [-6.83, -6.94, 16.93], [-8.17, -9.27, 18.06], [-12.93, -4.28, 31.03], [-10.22, -6.6, 30.46], [-4.44, 3.15, 29.09], [-8.37, -5.15, 28.88], [-10.79, -4.7, 27.54], [-6.03, 3.45, 26.94], [-3.53, 2.97, 24.14], [-0.79, 0.65, 23.6], [-11.98, -4.39, 22.25], [-10.02, -6.53, 22.1], [-5.64, 3.47, 20.7], [-10.39, -4.82, 20.11], [-5.41, 1.53, 31.03], [-2.7, -0.79, 30.46], [-5.12, -0.34, 29.09], [-0.85, 0.66, 28.88], [-3.27, 1.11, 27.54], [-6.72, -0.04, 26.94], [-4.24, -0.52, 24.09], [-6.99, 1.8, 23.53], [-4.53, 1.37, 22.21], [-2.62, -0.87, 22.0], [-6.34, 0.09, 20.48], [-2.83, 1.15, 20.23], [-6.09, -1.96, 31.03], [-8.85, 0.37, 30.46], [-5.81, -3.83, 29.09], [-7.0, 1.83, 28.88], [-3.95, -2.37, 27.54], [-7.4, -3.52, 26.94], [-4.95, -3.93, 23.77], [-7.65, -1.52, 23.28], [-5.16, -1.89, 21.95], [-8.73, 0.66, 21.72], [-6.86, -3.74, 20.51], [-3.62, -2.1, 19.66], [-6.78, -5.44, 31.03], [-9.53, -3.11, 30.46], [-6.49, -7.31, 29.09], [-7.68, -1.66, 28.88], [-10.1, -1.21, 27.54], [-8.08, -7.01, 26.94], [-10.87, -2.85, 24.15], [-8.17, -5.23, 23.62], [-5.84, -5.88, 22.07], [-9.32, -3.34, 21.99], [-7.73, -7.17, 20.57], [-9.58, -1.36, 20.04]], "relaxed_positions_A": [[-9.56, -4.65, 7.37], [-9.56, -2.33, 8.73], [-10.93, -4.65, 10.01], [-9.57, -2.32, 11.41], [-9.57, 0.0, 12.69], [-10.94, -2.33, 14.11], [-9.54, -4.66, 15.34], [-9.58, -2.33, 16.89], [-10.99, -4.66, 17.66], [-6.82, -4.65, 7.37], [-6.83, -2.33, 8.73], [-8.2, -4.65, 10.01], [-6.83, -2.32, 11.41], [-6.83, 0.0, 12.69], [-8.21, -2.32, 14.09], [-6.83, -4.63, 15.39], [-6.87, -2.32, 16.97], [-8.22, -4.68, 17.91], [-6.82, 0.0, 7.37], [-6.83, 2.33, 8.73], [-8.2, 0.0, 10.01], [-6.83, 2.33, 11.41], [-1.37, 0.0, 12.69], [-2.74, -2.33, 14.1], [-6.85, -0.03, 15.4], [-6.83, 2.3, 16.91], [-8.26, 0.08, 18.04], [-9.56, 0.0, 7.37], [-4.1, -2.33, 8.73], [-5.46, -4.65, 10.01], [-4.1, -2.32, 11.41], [-4.1, 0.0, 12.69], [-5.47, -2.33, 14.09], [-9.57, -0.04, 15.38], [-4.14, -2.35, 16.75], [-5.55, -4.65, 17.95], [-4.09, 0.0, 7.37], [-4.1, 2.33, 8.73], [-5.46, 0.0, 10.01], [-4.1, 2.33, 11.41], [-12.3, -4.65, 12.69], [-5.47, 2.31, 14.09], [-4.11, 0.02, 15.35], [-4.11, 2.31, 16.9], [-5.47, -0.04, 17.88], [-1.36, 0.0, 7.37], [-9.56, -6.98, 8.73], [-2.73, 0.0, 10.01], [-9.57, -6.97, 11.41], [-9.57, -4.65, 12.69], [-10.93, -6.98, 14.11], [-1.38, -0.03, 15.38], [-9.56, -7.0, 16.88], [-2.73, -0.07, 17.86], [-12.29, -4.65, 7.37], [-6.83, -6.98, 8.73], [-13.66, -4.65, 10.01], [-6.83, -6.97, 11.41], [-6.83, -4.65, 12.69], [-8.21, -6.98, 14.08], [-12.35, -4.66, 15.33], [-6.85, -6.97, 16.88], [-8.15, -9.28, 18.02], [-13.19, -4.19, 31.29], [-10.47, -6.51, 30.72], [-4.7, 3.24, 29.35], [-8.62, -5.06, 29.14], [-11.05, -4.61, 27.8], [-6.29, 3.54, 27.2], [-3.47, 3.03, 24.3], [-0.73, 0.7, 23.73], [-11.93, -4.41, 22.38], [-10.0, -6.52, 22.19], [-5.58, 3.58, 20.74], [-10.35, -4.75, 20.22], [-5.67, 1.62, 31.29], [-2.96, -0.7, 30.72], [-5.38, -0.25, 29.35], [-1.11, 0.76, 29.14], [-3.53, 1.2, 27.8], [-6.98, 0.05, 27.2], [-4.24, -0.44, 24.17], [-6.91, 1.92, 23.63], [-4.44, 1.49, 22.31], [-2.56, -0.72, 22.1], [-6.28, 0.16, 20.54], [-2.81, 1.23, 20.27], [-6.35, -1.87, 31.29], [-9.11, 0.46, 30.72], [-6.06, -3.74, 29.35], [-7.26, 1.92, 29.14], [-4.21, -2.28, 27.8], [-7.66, -3.43, 27.2], [-4.93, -3.84, 23.92], [-7.6, -1.47, 23.38], [-5.11, -1.85, 22.05], [-8.68, 0.76, 21.9], [-6.8, -3.72, 20.5], [-3.53, -2.06, 19.86], [-7.03, -5.35, 31.29], [-9.79, -3.02, 30.72], [-6.75, -7.22, 29.35], [-7.94, -1.57, 29.14], [-10.36, -1.12, 27.8], [-8.34, -6.92, 27.2], [-10.83, -2.81, 24.25], [-8.11, -5.16, 23.69], [-5.76, -5.8, 22.19], [-9.28, -3.27, 22.09], [-7.67, -7.1, 20.72], [-9.48, -1.26, 20.19]], "largest_force_eV_per_A": 0.075}, "notes_on_the_results": {"warnings": ["MoTe₂ has few states at its Fermi level, which its faces, strain or doping can therefore move, and it's calculated without spin–orbit coupling."]}, "run_times": ["structure search with the learned potential PET-MAD and D3 (111 atoms): 346 s on 16 vCPUs (AMD EPYC).", "r²SCAN+rVV10 relaxation of a slab in our DFT code, 7 runs (48 to 111 atoms): 66 to 511 s each on 16 vCPUs (AMD EPYC, Intel Xeon).", "r²SCAN+rVV10 single point of a slab in our DFT code, 3 runs (111 atoms): 395 to 509 s each on 60 vCPUs (AMD EPYC, Intel Xeon).", "r²SCAN+rVV10 single point of a slab in our DFT code, 4 runs (48 to 63 atoms): 88 to 232 s each on 16 vCPUs (AMD EPYC, Intel Xeon)."]}